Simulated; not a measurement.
{"formula": "Fe4Zn3", "space_group": "I4/mmm", "property": "magnetocrystalline anisotropy and orbital moments", "method": {"name": "r²SCAN with spin–orbit coupling, in the projected form, by second variation, summed by tetrahedra", "program": "dft", "known_error": "On 20 ferromagnetic metals in our tests, given their measured structures and orders, it had the measured easy direction for 16 and the anisotropy constant within a factor of two for 10, but another order can reverse its sign. r²SCAN has no unique form for spins that can tilt. On 60 random magnets with small cells, in the DFT code but with smearing, older PAW data and coarser k-meshes, the spin–orbit part in its multicollinear form, which we trust less, differed from the projected form's by a median of 21%, and had the other sign for 6. In the projected form, second variation came within 10% of self-consistent runs for 56 of the 58 of those that had both."}, "notes": ["These values belong to the calculated collinear order, which may well not be the real one, and another order would have others.", "In the calculated order, spins are parallel out to 4.86 Å, and opposed in all of the Fe1–Fe1 pairs at 5.03 Å and in none of the Fe2–Fe2 pairs at 5.17 Å. An element's sites are numbered as they come in the structure. The real crystal's pattern can be another.", "The anisotropy is for 0 K, and includes the dipolar energy. We haven't tested the orbital moments against measurements.", "The remaining notes are on the crystal's structure and ground state.", "r²SCAN puts the magnetic metals Cr, Fe and Co too low in energy beside many of their compounds, so one that has been made can seem unstable, most of all where that element is among its competing phases.", "r²SCAN can give a metal moments that are too large, or that the real one lacks, and can choose the wrong order."], "structure": {"cell": {"a": 2.979, "c": 19.939}, "sites": [["Fe", "4e", 0, 0, 0.1356], ["Fe", "4e", 0, 0, 0.4248], ["Zn", "2a", 0, 0, 0], ["Zn", "4e", 0, 0, 0.2893]], "relaxed_in": "r²SCAN", "starting_structure": "a calculated one from the Alexandria database"}, "values": {"anisotropy_constant_MJ_per_m3": 1.06, "anisotropy_energy_meV_per_magnetic_atom": 0.15, "easy_axis": "c", "direction_is_clear_of_the_k_point_error": true, "orbital_moments_μB": {"spins along c": {"Fe1": 0.06, "Fe2": 0.056, "Zn1": -0.002}, "spins along a": {"Fe1": 0.054, "Fe2": 0.052, "Zn1": -0.002}}}, "ground_state": {"method": "r²SCAN", "program": "dft", "energy_above_hull_meV_per_atom": 58, "magnetic_order": "antiferromagnetic"}, "notes_on_the_results": {"notes": ["Spin–orbit coupling is added to the collinear state by second variation. In r²SCAN the spin moments within atomic spheres are Fe1 ±2.72, Fe2 ±2.77, Zn1 ±0.09, Zn2 ±0.04 μB.", "The easy axis is c. Spins at right angles to it, along a, cost 0.147 meV per magnetic atom more, so K = 1.06 MJ/m³, to within about 0.01 from the k-points and how they are summed.", "In meV per magnetic atom, the energy along a less that along c is made of +0.306 from spin–orbit coupling in second variation with smearing, −0.001 from removing the smearing and −0.158 from the dipolar fields between the atoms (without a sample's shape). Half the change in each element's spin–orbit energy is Fe +0.291, Zn +0.012. That splits what two elements cause together equally between them, and would add up to the first part if second order were exact.", "Orbital moments are means over a site's atoms, projected on orthogonalised (Löwdin) atomic orbitals, in second variation, and positive where parallel to the atom's spin.", "The dipolar part is summed over the spin density of the run without spin–orbit coupling. It leaves out each atom's field on itself, taking an atom to be all the points that lie nearest to it. With touching spheres as the atoms, it would be −0.156 meV per magnetic atom, in place of −0.158.", "In its projected form, r²SCAN sees the spin density only along the direction that is being tested, so a tilt of the spins away from that direction has no exchange field.", "The finest k-mesh has 1,936 points. The directions' energies are summed on it by tetrahedra, which have no smearing but converge more slowly with the k-mesh. The density, the spin and orbital moments and the elements' shares have a Gaussian smearing of 0.1 eV. The PAW data and the cutoff, of 561 eV, are the defaults of the DFT code."]}, "run_times": {"this_property": ["r²SCAN single point (14 atoms, 242 k-points, spin-polarised): 29 s on 4 vCPUs (Intel Xeon).", "NumPy and SciPy, dipolar sum over the spin density: 9 s on 4 vCPUs (Intel Xeon).", "r²SCAN single point with force-theorem magnetic anisotropy, continued from the converged state, 2 runs (14 atoms, 242 k-points, spin-polarised): 2.4 min and 10 min (1,936-point k-mesh for the non-self-consistent bands) on 4 vCPUs (Intel Xeon).", "Together these used 52 vCPU-minutes."]}}